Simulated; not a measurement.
{"formula": "V3SiC", "space_group": "Cmcm", "property": "relaxed structure and formation energy", "method": {"name": "r²SCAN", "program": "dft", "known_error": "On alloys and other crystals with few anions or none in our tests, it missed measured formation enthalpies by 0.05 eV per atom and volumes by 1.5% on average. Its competing phases and elements may have used one too. Put on one zero, their energies agreed within 0.13 meV per atom in nine of ten, but about one magnetic run in fifty ended in another state."}, "notes": ["A learned potential took the relaxation's first steps, and DFT finished it. No distortion of lower symmetry was looked for, except any that an order of spins or orbitals brings, so the crystal may be unstable against one.", "The hull is built from a list of measured and predicted phases of these elements, in the same method. Most of those were relaxed by a learned potential and then loosely by DFT, which in a few left the potential's cell as it was.", "In our tests the cohesive energies of 22 transition metals missed by 0.4 eV per atom on average, and a compound carries its elements' errors in proportion.", "The states at the Fermi level are averaged over about 0.1 eV.", "A label such as V1 counts that element's sites, in the structure's order.", "The formation energy is relative to bcc V, diamond Si and graphite."], "values": {"formation_energy_eV_per_atom": -0.632, "energy_above_hull_meV_per_atom": 26, "cohesive_energy_eV_per_atom": 5.89, "band_gap_eV": 0.0, "states_at_fermi_level_per_eV_per_atom": 0.58, "unenhanced_sommerfeld_coefficient_mJ_per_K2_per_mol_of_atoms": 1.37, "density_g_per_cm3": 5.59, "volume_Å3_per_atom": 11.45, "magnetic_order": "none", "dimensions_of_bonding": 3, "is_polar": false, "nearest_neighbours_Å": {"V–C": 1.99, "V–Si": 2.46}, "neighbours": {"V1": "2 C at 1.99 Å (153° apart), 3 Si (2 at 2.46 and 1 at 2.92 Å) and 10 V (4 at 2.80, 4 at 2.91 and 2 at 3.05 Å)", "V2": "2 C at 2.04 Å (97° apart), 3 Si (2 at 2.46 and 1 at 2.57 Å) and 10 V at 2.72 to 3.10 Å", "Si": "9 V (6 at 2.46, 2 at 2.57 and 1 at 2.92 Å)", "C": "6 V (2 at 1.99 and 4 at 2.04 Å) [CV₆ octahedron, angles 83 to 97°]"}, "shortest_distances_of_other_pairs_Å": {"Si–Si": 3.05}, "lowest_mixture_of_other_formulas": [{"formula": "V10Si6C", "space_group": "P-31m", "share_of_atoms": 0.567, "formation_energy_eV_per_atom": -0.683, "structure_is_by_analogy": true}, {"formula": "V2C", "space_group": "Pnma", "share_of_atoms": 0.25, "formation_energy_eV_per_atom": -0.572, "structure_is_by_analogy": true}, {"formula": "V6C5", "space_group": "P3_112", "share_of_atoms": 0.183, "formation_energy_eV_per_atom": -0.662, "structure_is_from": "the Materials Project"}], "energy_above_that_mixture_meV_per_atom": 20}, "structure": {"cell": {"a": 3.046, "b": 9.691, "c": 7.759}, "sites": [["V", "4c", 0, 0.0475, 0.25], ["V", "8f", 0, 0.3656, 0.0499], ["Si", "4c", 0, 0.7464, 0.25], ["C", "4a", 0, 0, 0]], "relaxed_in": "r²SCAN", "before_relaxation": {"source": "a calculated one, made by putting other elements into a structure from the Materials Project or the Crystallography Open Database and relaxing it with the learned potential PET-OMat", "space_group": "Cmcm", "cell": {"a": 3.039, "b": 9.827, "c": 7.793}, "sites": [["V", "4c", 0, 0.0466, 0.25], ["V", "8f", 0, 0.3672, 0.0502], ["Si", "4c", 0, 0.7451, 0.25], ["C", "4a", 0, 0, 0]]}}, "notes_on_the_results": {"notes": ["The crystal lies 26 meV per atom above another structure of this formula, one built by analogy with a form of Ce₃SiC, in space group Pnma. That structure has a formation energy of −0.657 eV per atom and 11.4 Å³ per atom, and is listed with 20 atoms in its primitive cell. On its own mesh of k-points, that structure's gap is zero in r²SCAN.", "The V₂C in the mixture lies 9 meV per atom below a measured form, which is in space group Pbcn (COD 1533881).", "The relaxed crystal is itself among the listed phases, one built by analogy with a form of V₃GeC.", "No lower state came from starting with parallel or opposed spins."]}, "run_times": {"relaxation_and_ground_state": ["The learned potential PET-OMat, first guess at the structure, which DFT may not use (10 atoms): 10 s on 4 vCPUs (AMD EPYC).", "r²SCAN single point, 16 runs: from 6 s (10 atoms, 288 k-points, light settings) to 48 s (10 atoms, 288 k-points, spin-polarised, light settings) on 4 vCPUs, summing to 6.5 min.", "r²SCAN single point (20 atoms, 144 k-points, spin-polarised, light settings): 12 s on 16 vCPUs (AMD EPYC).", "r²SCAN relaxation (10 atoms, 384 k-points, 6 steps): 17 s on 4 vCPUs (AMD EPYC 9R45).", "r²SCAN single point with band energies (10 atoms, 432 k-points, bands at 318 k-points): 30 s on 4 vCPUs (Intel Xeon Platinum 8488C).", "Together these used 33 vCPU-minutes."]}}